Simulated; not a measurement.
{"formula": "Mn2VAl", "space_group": "Fm-3m", "property": "relaxed structure and ground state", "method": {"name": "r²SCAN", "program": "dft", "in_general": "The crystal is relaxed with density functional theory in a plane-wave PAW code, using r²SCAN, a meta-GGA functional, with spin. DFT starts from a learned potential's guess (PET-MAD or PET-OMat) where that lies near the starting structure, and from the starting structure too where the guess goes far. A few collinear magnetic orders are tried wherever a moment survives, and the relaxation keeps the starting symmetry unless such an order lowers it. All this is at 0 K, for perfectly ordered crystals, without zero-point energy, spin–orbit coupling, a Hubbard U or long-range dispersion forces.", "caveats": ["In our tests r²SCAN made most magnetic metals' net moments too large, a few by over half. A weak moment can be several times too large, and even a large one may not be real."]}, "notes": ["In our tests r²SCAN made most magnetic metals' net moments too large, a few by over half. A weak moment can be several times too large, and even a large one may not be real."], "structure": {"cell": {"a": 6.055}, "sites": [["Mn", "8c", 0.25, 0.25, 0.25], ["V", "4a", 0, 0, 0], ["Al", "4b", 0.5, 0.5, 0.5]], "relaxed_in": "r²SCAN", "starting_structure": "a calculated one from the Materials Project", "before_relaxation": {"space_group": "Fm-3m", "cell": {"a": 6.061}, "sites": [["Mn", "8c", 0.25, 0.25, 0.25], ["V", "4a", 0, 0, 0], ["Al", "4b", 0.5, 0.5, 0.5]]}}, "values": {"volume_Å3_per_atom": 13.87, "density_g_per_cm3": 5.62, "formation_energy_eV_per_atom": -0.359, "cohesive_energy_eV_per_atom": 4.04, "band_gap_eV": 0.0, "magnetic_order": "ferrimagnetic", "net_spin_moment_μB_per_formula_unit": 4.18, "largest_atomic_spin_moment_μB": 3.29}, "notes_on_the_results": {"notes": ["Relaxed Mn₂VAl: space group Fm-3m, 4 atoms in the primitive cell, 13.87 Å³ per atom, 5.62 g/cm³", "Neighbours: Mn has 4 V at 2.62 Å, 4 Al at 2.62 Å and 6 Mn at 3.03 Å. V has 8 Mn at 2.62 Å and 6 Al at 3.03 Å. Al has 8 Mn at 2.62 Å and 6 V at 3.03 Å.", "Formation energy: −0.359 eV per atom, from antiferromagnetic δ-Mn (space group Im-3m, lower in r²SCAN than its usual form), bcc V (space group Im-3m) and fcc Al (space group Fm-3m).", "Cohesive energy: 4.04 eV per atom, from free atoms. The elements' own are Mn 3.23, V 4.67, Al 3.59. The calculated values leave out spin–orbit coupling, which lowers the cohesive energy of this crystal by 0.01 eV per atom, to 4.03. That estimate has only the changes in the elements' own cohesive energies.", "Magnetism: ferrimagnetic, with a net moment of 4.18 μB per formula unit (μ₀M = 0.879 T). Spins are opposed in all of the Mn–V pairs at 2.62 Å and in none of the Mn–Mn pairs at 3.03 Å. The moments within atomic spheres, whose radii are about 0.4 of each atom's shortest bond and so grow with it, are Mn 3.29, V −2.02, Al −0.05 μB.", "This is the lowest state found from seven collinear starts. On the structure relaxed from parallel spins, rougher runs with fewer k-points give the states these energies in meV per Mn or V atom, by the share of pairs that are opposed: this order (all of Mn–V at 2.62 Å and none of Mn–Mn at 3.03 Å), 0; 3/4 of Mn–V at 2.62 Å and half of Mn–Mn at 3.03 Å (1.5 μB on V), +198; 2/3 of Mn–Mn at 3.03 Å (no moment on V), +279. Some spins of a parallel start turned over by themselves, so there is no relaxed parallel state to compare with. The list leaves out further states, from +327 up.", "Band gap (r²SCAN): none, so it is a metal. The density of states at the Fermi level, averaged over about 0.1 eV, is 0.42 per eV per atom. Its spin polarisation is 12%, in favour of the majority spin."]}, "run_times": {"this_calculation": ["r²SCAN single point, 2 runs (spin-polarised): 14 s (4 atoms, 6×6×6 k-mesh) and 17 s (8 atoms, 256 k-points, light settings) on 4 vCPUs.", "r²SCAN relaxation (4 atoms, 9×9×9 k-mesh, spin-polarised, 7 steps): 13 s on 4 vCPUs (AMD EPYC).", "r²SCAN relaxation, 2 runs (spin-polarised): 8 s (4 atoms, 16×16×16 k-mesh, 5 steps) and 12 s (8 atoms, 392 k-points, 7 steps) on 16 vCPUs (AMD EPYC).", "r²SCAN single point, 7 runs (spin-polarised): from 5 s (4 atoms, 8×8×8 k-mesh, light settings) to 16 s (8 atoms, 256 k-points, light settings) on 4 vCPUs, summing to 67 s.", "r²SCAN single point with band energies (4 atoms, 16×16×16 k-mesh, bands at 132 k-points, spin-polarised): 12 s on 4 vCPUs (AMD EPYC).", "Together these used 14 vCPU-minutes."]}}